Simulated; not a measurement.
{"formula": "NaCdAs", "space_group": "Pnma", "property": "point defect", "of": {"defect": "As vacancy"}, "method": {"name": "r²SCAN supercell at one k-point, searched from several starting structures in PBEsol, corrected for its size, and set against HSE06's band edges", "program": "VASP 6.6.1, with our DFT code for the band edges and the permittivity, and pydefect 0.10.1 for the correction", "known_error": "Seven anion vacancies' levels were 0.6 eV from measured ones on average; formation energies were 0.5 eV off for Schottky and Frenkel pairs, nearly all in halides, and a like calculation of neutral oxygen vacancies was 0.8 eV off; those tests had no host whose gap r²SCAN closes."}, "notes": ["Charges from +3 to −3 were calculated, in a supercell of 48 atoms whose images lie 11.1 Å apart. There, at one mean-value k-point, away from Γ, VASP relaxed 18 defect structures with PBEsol, and then, with r²SCAN, the best at each charge that the defect held. A relaxation stops, often at its first step in the second functional, once it is predicted to gain under 4 meV more in the first or 8 meV in the second, and that gain is counted. One that runs out of steps may have up to 50 meV left. The size correction (after Kumagai and Oba) uses a static permittivity of 22, from our DFT code's perturbation theory with r²SCAN. That functional gives this crystal a direct gap of only 0.09 eV, so the permittivity is a rough one, from a coarse k-mesh that avoids the points of high symmetry.", "Aligned by the mean electrostatic potential, HSE06's valence-band top lies 0.16 eV below r²SCAN's, and its conduction-band bottom 0.01 eV below r²SCAN's, whose gap is 0.08 eV with the supercell's settings. Unless it is said below, a deep level stays put while those edges move, so its depth changes by that edge's shift."], "caution": "Some of these results are doubtful; see the notes after them.", "values": {"host_band_gap_eV": 0.23, "stable_charges": [1, 0], "transition_levels": [{"charges": "+1/0", "above_valence_band_eV": 0.23, "below_conduction_band_eV": 0.0, "kind": "shallow donor"}], "formation_energy_with_fermi_level_at_valence_band_top_eV": {"+2": 1.2, "+1": 0.87, "0": 1.1}, "formation_energy_with_fermi_level_in_mid_gap_eV": 0.99, "growth_for_these_energies": {"favours_the_defect": "most", "chemical_potentials_from_elements_at_0_K_eV": {"As": -1.11}, "in_equilibrium_with": ["solid Na₃As from the Materials Project", "solid Na₂Cd₁₁ from the Materials Project"]}, "opposite_growth": {"chemical_potentials_from_elements_at_0_K_eV": {"As": -0.04}, "in_equilibrium_with": ["solid CdAs₂ from the Materials Project", "solid NaAs₇ (structure by analogy)"], "adds_to_formation_energy_eV": 1.07}}, "structure": {"cell": {"a": 7.549, "b": 4.461, "c": 8.071}, "sites": [["Na", "4c", 0.018, 0.25, 0.1741], ["Cd", "4c", 0.1507, 0.25, 0.5749], ["As", "4c", 0.2782, 0.25, 0.8912]], "relaxed_in": "r²SCAN", "starting_structure": "a measured one from the Crystallography Open Database"}, "ground_state": {"method": "r²SCAN", "program": "our DFT code", "energy_above_hull_meV_per_atom": 0, "magnetic_order": "none"}, "notes_on_the_results": {"notes": ["The level (+1/0) is shallow: no deeper state of its electron was found by a search that began in PBEsol, and a hydrogen-like model with a calculated band mass of 0.056 free-electron masses binds it by under 0.01 eV.", "At a charge of +1, its 4 nearest Cd (at first 2.73 to 2.82 Å away) move by up to 0.3 Å outwards and 0.3 Å inwards, and its 5 nearest Na (at first 3.01 to 3.23 Å away) move about 0.1 Å outwards.", "At a charge of +3 it or the atoms near it can rearrange, but the best such structure that was found misses being stable by 0.65 eV where it comes nearest: its 4 nearest Cd (at first 2.73 to 2.82 Å away) move about 0.35 Å outwards, and its 5 nearest Na (at first 3.01 to 3.23 Å away) move about 0.15 Å outwards.", "These numbers aren't settled, and are only for information. With the Fermi level at the valence-band top, the formation energy came out at 1.52 eV at a charge of +3.", "With the Fermi level at the valence-band top, the formation energy is 2.20 eV at a charge of −1, 3.45 eV at −2 and 4.71 eV at −3. By these runs those charges are never stable, and in a larger cell the defect may not keep them.", "At a charge of +2, where it isn't stable, the last carriers may be the band's own, which only so small a cell holds near the defect. With so narrow a gap in r²SCAN the bands are far from parabolic, so the band mass is rough, and so is a shallow level's depth.", "The remaining notes are on the crystal's structure and ground state.", "Learned potentials relaxed some other structures of this formula and put them higher, and DFT didn't calculate them, so one may still be lower.", "In r²SCAN, a gap as narrow as this crystal's is often half the real one, or less."]}, "run_times": {"this_property": ["Our DFT code, r²SCAN single point (12 atoms, 45 k-points): 13 s on 4 vCPUs (AMD EPYC).", "Our DFT code, HSE06 single point (12 atoms, 54 k-points): 41 s on 16 vCPUs (AMD EPYC).", "Our DFT code, HSE06 single point with band energies, 2 runs (12 atoms, 54 k-points, bands at 4 k-points): 80 to 98 s each on 16 vCPUs (AMD EPYC).", "Our DFT code, r²SCAN single point with band energies (12 atoms, 72 k-points, bands at 4 k-points): 19 s on 4 vCPUs (Intel Xeon).", "Our DFT code, r²SCAN DFPT permittivity and Born charges with their ground state (12 atoms, 45 k-points): 3.4 min on 16 vCPUs (AMD EPYC).", "Our DFT code, r²SCAN DFPT Γ-point phonons with their ground state (12 atoms, 45 k-points): 11 min on 16 vCPUs (AMD EPYC).", "pydefect, finite-size charge corrections, 22 runs: 1 to 4 s each on 4 vCPUs, summing to 45 s.", "Its runs, timed or not, include those on the perfect crystal, and any on an element, but not those behind its hull of competing phases."]}}